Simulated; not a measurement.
{"property": "XPS core-level shifts at a defect", "host": "monoclinic ZrO₂", "formula": "ZrO2", "space_group": "P2_1/c", "defect": "Sr on a site of Zr next to an interstitial H", "symbol": "Sr_Zr–H_i(-1)", "charge": -1, "series": ["Core-level shifts of Sr in monoclinic ZrO₂", "Core-level shifts of the host's atoms around a guest on a site of Zr next to an interstitial H in monoclinic ZrO₂"], "method": "Every value is calculated by DFT, and not measured, in the plane-wave PAW program VASP 6.6.1. The cell has 144 sites, on a lattice from r²SCAN in our DFT code, with one mean-value k-point, a cutoff of 410 eV and the PAW files H, O, Sr_sv and Zr_sv. The start is the lowest state of this charge in an earlier search of many sites, shapes and spins, in r²SCAN and HSE06. Its relaxation is in the meta-GGA r²SCAN, as a closed shell. That state's bonds, charges and core levels are used to choose at most three atoms, within 5.5 Å of the defect. On that structure, r²SCAN, the screened hybrid HSE06 and the GGA PBEsol give each one's binding energy as the difference of two total energies (ΔSCF), without and with a whole core hole. Its electron leaves the cell, the valence electrons relax, and the atoms and the other core electrons are held. The hole has no spin, and there is no spin–orbit coupling. Such an energy holds a constant of the PAW file, so only its shift is given, from a reference in the same supercell. Our own code aligns each cell with the perfect one by its far atoms' core levels, and takes out the potential of a charged defect's images, as Kumagai and Oba's point charges (Phys. Rev. B 89, 195205) in the crystal's calculated static permittivity. Bader charges are from critic2, with the smooth valence density summed in the whole density's basins, so they can differ from all-electron ones. The warm-ups start from neutral atoms' density, which in a charged cell draws a harmless warning from VASP's mixer (BRMIX).", "definitions": "A positive shift is to a higher binding energy. It's that between two peaks of one sample, with one Fermi level, in the limit of few defects. A defect that moves the Fermi level also moves all the peaks together, which isn't counted. A charged defect's own potential is counted, with no screening by free carriers or by a nearby defect of the other sign. The initial-state part is from the Kohn–Sham core level in the ground state, and the screening part is the rest, which is negative where the electrons screen the hole better than at the reference. The final state is the one that an SCF with a closed shell reached, and there are no satellites, widths or intensities. Few atoms lie beside a dilute defect, so a shift doesn't show that its peak could be seen. A small v is a vacancy.", "lab_check": "This method missed its lab check, whose mark was a mean miss of 25%. On 36 shifts of a host's atom with one or two known bonds changed, r²SCAN's mean miss was 0.63 eV, or 56% of the measured shifts' mean size (59% in HSE06 and 52% in PBEsol). Of the 34 that were measured at 0.3 eV or more, it gave 33 the right sign and 1 almost no shift, but it gave the smaller shift of Si–H in silicon the wrong sign. All are lines of O, C, Si, Ge or As, so no metal's line was checked, and none was measured at a lone defect in a bulk crystal. They are of the same bond at a surface, at an interface or in a film, where its strain, screening and charge differ. Our shift was too large in 13 of the 14 where our defect was charged (mostly O–H), and too small in 15 of the 22 where it was neutral. On 6 shifts between two forms of a guest, mostly in heavily doped or implanted samples, r²SCAN's mean miss was 2.55 eV (89%), with every sign right. Most of that miss is from two shifts in SiO₂ between forms of opposite charge, which it made about 2.5 times too large.", "known_error": "In our tests in r²SCAN, a cell about twice as large moved 35 shifts at 16 charged defects by a mean 0.02 eV (1.5% of their mean size) and at most 0.08, and 12 shifts at 6 neutral ones by a mean 0.04 eV (6%) and at most 0.15, at a deep defect in silicon. A cutoff of 600 eV with harder PAW files for the light elements moved 20 shifts by a mean 0.01 eV (0.7%). Like atoms' core levels in the perfect cells differ by up to 0.04 eV, and mostly by under 0.01, so a shift of under 0.1 eV means little. Searching 61 defects again, with three times the random moves, found a lower state at 7 of their 183 stable charges (4%).", "notes": ["H has no core level."], "lines": [{"line": "Sr 3d", "atom": "Sr2", "which": "the defect's own Sr", "neighbours_in_r²SCAN": "7 O at 2.29 to 2.46 Å", "Bader_charge_in_r²SCAN_e": 1.59, "against": "the line of Sr_Zr(-2) in the same crystal", "shift_eV": {"r²SCAN": 0.33, "HSE06": 0.34, "PBEsol": 0.31}, "agreement_between_methods": "The three methods agree on the sign. They span 0.03 eV, or 9% of their mean size.", "parts_in_r²SCAN_eV": {"initial_state": 0.29, "screening": 0.04}, "alignment_and_images_included_in_r²SCAN_eV": 0.17, "reference_sites_in_r²SCAN": [{"neighbours": "7 O at 2.28 to 2.47 Å", "Bader_charge_e": 1.58}]}, {"line": "O 1s", "atom": "O3", "which": "an O that is bonded to H, and is on or near a site of its own, 1.0 Å from the nearest part of the defect", "neighbours_in_r²SCAN": "1 H at 0.98 Å, 2 Zr at 2.18 Å, 1 Sr at 2.45 Å and 1 O at 2.55 Å", "Bader_charge_in_r²SCAN_e": -1.38, "against": "the line of O on the same kind of site in the perfect crystal", "shift_eV": {"r²SCAN": 1.5, "HSE06": 1.52, "PBEsol": 1.35}, "shift_from_the_mean_line_of_all_its_sites_eV": {"r²SCAN": 1.27, "HSE06": 1.27, "PBEsol": 1.12}, "agreement_between_methods": "The three methods agree on the sign. They span 0.17 eV, or 12% of their mean size.", "parts_in_r²SCAN_eV": {"initial_state": 0.7, "screening": 0.8}, "alignment_and_images_included_in_r²SCAN_eV": -0.2, "reference_sites_in_r²SCAN": [{"share": 0.5, "neighbours": "4 Zr at 2.15 to 2.27 Å", "Bader_charge_e": -1.36, "shift_from_the_mean_eV": 0.22}, {"is_this_atom's": true, "share": 0.5, "neighbours": "3 Zr at 2.05 to 2.16 Å", "Bader_charge_e": -1.3, "shift_from_the_mean_eV": -0.22}]}, {"line": "Zr 3d", "atom": "Zr7", "which": "the Zr whose bonds the defect changes most, or one of several such, which is on or near a site of its own, 2.3 Å from the nearest part of the defect", "neighbours_in_r²SCAN": "7 O at 2.13 to 2.19 Å and 1 H at 2.31 Å", "Bader_charge_in_r²SCAN_e": 2.65, "against": "the line of Zr in the perfect crystal", "shift_eV": {"r²SCAN": 0.01, "HSE06": 0.02, "PBEsol": 0.0}, "agreement_between_methods": "The three methods agree that it's within 0.1 eV of zero. They span 0.02 eV.", "parts_in_r²SCAN_eV": {"initial_state": 0.01, "screening": 0.0}, "alignment_and_images_included_in_r²SCAN_eV": -0.19, "reference_sites_in_r²SCAN": [{"neighbours": "7 O at 2.05 to 2.27 Å", "Bader_charge_e": 2.66}]}], "structure_in_r²SCAN": {"shape": "One H lies between the sites, with 1 O at 0.98 Å. One Sr lies on a 7-fold site of Zr, with 7 O at 2.29 to 2.46 Å. Those two atoms are 3.13 Å apart.", "largest_force_eV_per_Å": 0.03, "triplet_above_the_closed_shell_at_this_structure_and_k_point_eV": 4.27, "nearest_and_most_shifted_atoms": {"columns": "atom, x, y and z (Å from the defect's middle), Bader charge (e), and initial-state shift (eV; O 1s, Sr 3d and Zr 3d) from its own site in the perfect crystal, or for one of the defect's own atoms from its reference", "rows": ["H1 0.768 0.866 1.056 +0.65 –", "Sr2 -0.768 -0.865 -1.056 +1.59 +0.29", "O3 0.181 0.081 0.996 -1.38 +0.70", "O4 0.498 2.459 1.868 -1.33 -0.04", "O5 1.144 -2.032 -0.575 -1.29 -0.60", "O6 0.427 0.954 -1.789 -1.28 -0.79", "Zr7 -1.377 1.452 1.664 +2.65 +0.01", "O8 2.380 0.250 2.610 -1.37 -0.12", "O9 -1.593 -2.430 -2.585 -1.35 -0.56", "O10 2.795 0.341 -0.028 -1.37 -0.13", "O11 -2.032 -2.468 0.270 -1.34 -0.42", "Zr12 1.831 -1.334 1.208 +2.63 -0.24", "O13 -2.475 0.437 0.134 -1.35 -0.45", "O14 -2.041 0.361 -2.772 -1.35 -0.60", "O15 -0.512 0.761 3.552 -1.31 -0.14", "Zr16 1.246 1.818 3.823 +2.65 -0.07", "Zr17 2.133 1.855 -1.488 +2.62 -0.42"]}, "references": {"Sr_Zr(-2)": "One Sr lies on a 7-fold site of Zr, with 7 O at 2.28 to 2.47 Å."}, "primitive_cell_Å": ["5.1534 0.0000 -0.0098", "0.0000 5.2249 0.0000", "-0.8617 0.0000 5.2606"], "supercell_matrix": [[-1, -2, -1], [1, -2, 1], [-2, 1, 1]], "nearest_image_Å": 12.5}, "run_times": ["r²SCAN relaxation in VASP, with core levels and a triplet's single point, 2 runs (144 to 145 atoms): 2,032 to 2,810 s each on 16 vCPUs (AMD EPYC).", "r²SCAN relaxation of the perfect cell in VASP, with core levels and Bader charges (144 atoms): 405 s on 16 vCPUs (AMD EPYC).", "r²SCAN single point in VASP, and its Bader charges in critic2, 3 runs (144 to 145 atoms): 230 to 312 s each on 16 vCPUs (AMD EPYC, Intel Xeon).", "r²SCAN single points without a core hole and with each, in VASP, from a semilocal warm-up, 4 runs (144 to 145 atoms): 569 to 845 s each on 16 vCPUs (AMD EPYC, Intel Xeon).", "HSE06 single point without a core hole, in VASP, from a semilocal warm-up, 3 runs (144 to 145 atoms): 1,088 to 1,351 s each on 16 vCPUs (AMD EPYC).", "HSE06 single point with a core hole, in VASP, from a semilocal warm-up, 7 runs (144 to 145 atoms): 1,145 to 1,539 s each on 16 vCPUs (AMD EPYC, Intel Xeon).", "PBEsol single points without a core hole and with each, in VASP, from a semilocal warm-up, 4 runs (144 to 145 atoms): 239 to 523 s each on 16 vCPUs (AMD EPYC).", "PBEsol single point without a core hole, in VASP, from a semilocal warm-up (144 atoms): 140 s on 16 vCPUs (AMD EPYC)."]}